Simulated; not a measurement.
{"formula": "Cu2ZrTe2Se", "space_group": "C2/m", "property": "spin–orbit splittings at the band edges", "method": {"name": "r²SCAN with spin–orbit coupling", "program": "dft", "known_error": "In our tests on 11 semiconductors with no atom heavier than tellurium, r²SCAN's split-off energies were typically 5% under the measured ones (in Carrier and Wei, arXiv:cond-mat/0403409), while its gaps are usually too narrow, and its spin splittings have had only one test against measurement (Sakano et al., arXiv:1205.3005)."}, "notes": ["The bands, and so the gap, were made self-consistent with spin–orbit coupling, with no atom moved.", "The crystal has an inversion, which with time reversal keeps every level twofold, so no band's spins are split.", "Coordinates of k are in the reciprocal axes of the conventional cell.", "The remaining notes are on the crystal's structure and ground state.", "r²SCAN puts Cu's and Ag's filled d levels too high, so such a compound's gap is typically 0.6 to 1.1 eV too narrow, and can close."], "caution": "Some of these results are doubtful; see the notes after them.", "structure": {"cell": {"a": 20.004, "b": 4.04, "c": 7.271, "beta": 98.58}, "sites": [["Cu", "4i", 0.0454, 0, 0.1577], ["Cu", "4i", 0.2866, 0, 0.5765], ["Zr", "4i", 0.3583, 0, 0.9504], ["Te", "4i", 0.2496, 0, 0.2191], ["Te", "4i", 0.4184, 0, 0.6298], ["Se", "4i", 0.0812, 0, 0.8535]], "relaxed_in": "r²SCAN", "starting_structure": "a calculated one, made by putting other elements into a structure from the Materials Project or the Crystallography Open Database and relaxing it with the learned potential PET-OMat"}, "values": {"r²SCAN_gap_without_the_coupling_eV": 0.31, "r²SCAN_gap_with_the_coupling_eV": 0.24, "valence_top_at": "Γ", "conduction_bottom_at": "zone-boundary point k = (0, 0, 0.5)", "valence_spin_splitting_meV": 0, "valence_spin_splitting_coefficient_α_eV_Å": 0, "conduction_spin_splitting_meV": 0, "conduction_spin_splitting_coefficient_α_eV_Å": 0}, "ground_state": {"method": "r²SCAN", "program": "dft", "energy_above_hull_meV_per_atom": 0, "magnetic_order": "none"}, "notes_on_the_results": {"notes": ["In so narrow a gap the coupling may have inverted the bands, which this calculation doesn't check.", "Without the coupling, neither edge is a threefold level that lies clear of the other bands, so no split-off energy is given."]}, "run_times": {"this_property": ["r²SCAN+SOC single point with band energies (12 atoms, 60 k-points, with a search for the band edges over many further k-points): 24 s on 16 vCPUs (AMD EPYC)."]}}